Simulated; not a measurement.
{"formula": "Tl2PaTaO6", "space_group": "Fm-3m", "property": "refractive index and optical absorption", "method": {"name": "r²SCAN by independent particles, moved to HSE06's gap, without excitons, local fields, phonons or spin–orbit coupling", "program": "dft", "known_error": "In our tests on 54 crystals with direct gaps over 1.2 eV, it missed the refractive index measured below the gap by 3% on average, while Abbe numbers were about a quarter too high, and absorption near the edge was often only half the measured."}, "notes": ["If p, d or f levels of Tl and Pa form a band edge, spin–orbit coupling mixes them, which can brighten a weak or forbidden transition, though not one that parity forbids. r²SCAN misplaces the f levels of Pa, so the transitions from or to them are unreliable.", "The onsets share the error of HSE06's gap. In our three tests on gaps that end in an empty f level, HSE06 without spin–orbit coupling lay 0 to 1.1 eV above the measured optical gap.", "The remaining notes are on the crystal's structure and ground state.", "Few compounds of Pa have been made, so a missing competing phase is likelier than usual.", "Where empty 5f levels set the gap, that in r²SCAN can be far narrower than a hybrid functional's, and we haven't tested it against measurement.", "With spin–orbit coupling a gap in r²SCAN is usually too narrow, so it needn't be nearer the real one than the gap without."], "caution": "Some of these results are doubtful; see the notes after them.", "structure": {"cell": {"a": 8.416}, "sites": [["Tl", "8c", 0.25, 0.25, 0.25], ["Pa", "4a", 0, 0, 0], ["Ta", "4b", 0.5, 0.5, 0.5], ["O", "24e", 0.2618, 0, 0]], "relaxed_in": "r²SCAN", "starting_structure": "a calculated one from the Alexandria database"}, "values": {"refractive_index_at_long_wavelengths": 2.35, "electronic_permittivity": 5.5, "refractive_index_at_589_nm": 2.43, "abbe_number": 21, "onset_of_direct_absorption_at_1_per_μm_eV": 3.56, "onset_above_band_gap_eV": 0.41, "onset_of_direct_absorption_at_10_per_μm_eV": 4.03, "direct_absorption_at_589_nm_per_μm": 0, "efficiency_of_an_ideal_solar_cell_0.5_μm_thick_by_direct_absorption_percent": 1.2}, "ground_state": {"method": "r²SCAN", "program": "dft", "energy_above_hull_meV_per_atom": 29, "magnetic_order": "none"}, "notes_on_the_results": {"notes": ["Every transition is moved up by 1.13 eV, which makes the least direct gap 3.25 eV, as in HSE06. The band gap in HSE06 is 3.15 eV, and without phonons nothing is absorbed between the two.", "The transition across r²SCAN's least direct gap, at X, is forbidden or nearly so: its Kane energy 2|p|²/m is under 0.01 eV. The first transition at that point whose mean Kane energy is 1 eV or more lies 1.35 eV higher.", "Direct absorption that is under 1 per μm, but can still matter in a thick piece, begins at the least direct gap of 3.25 eV.", "Up to 10 eV, the mean ε₂, smoothed by 0.1 eV, has peaks of 1.7 at 4.3 eV, 8.3 at 6.6 eV, 9.7 at 7.6 eV and 6.2 at 8.8 eV.", "Sunlight (AM1.5G) offers 1.2 mA/cm² above the band gap of 3.15 eV, of which a film 500 nm thick on a mirror, with no reflection at its front, absorbs 0.5 by direct transitions. With only the radiative loss of a perfect absorber with that gap, a film's efficiency would be 1.2%.", "Spin–orbit coupling, which is left out, narrows the least direct gap by 0.08 eV, and may move the onsets by as much."]}, "run_times": {"this_property": ["HSE06 single point with band energies (10 atoms, 4×4×4 k-mesh, bands at 1 k-point): 21 s on 16 vCPUs (Intel Xeon).", "r²SCAN single point with independent-particle optics (10 atoms, 5×5×5 k-mesh, 93 bands, k·p interpolation between the k-points): 28 s on 4 vCPUs (Intel Xeon).", "r²SCAN single point with independent-particle optics (10 atoms, 5×5×5 k-mesh, 1 k-point for the optics, 33 empty bands): 8 s on 4 vCPUs (Intel Xeon).", "Together these used 8.0 vCPU-minutes."]}}